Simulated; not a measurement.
{"property": "how strain changes a point defect's energies", "host": "fcc Ag", "formula": "Ag", "defect": "Nb on a site of Ag", "symbol": "Nb_Ag", "method": "Plane-wave PAW DFT, in a supercell of 108 sites with 6×6×6 k-points, Methfessel–Paxton smearing of 0.2 eV and the defect's own symmetry, at 0 K and without vibrations, dispersion or spin–orbit coupling. It started on that site and was rattled and relaxed, and no other site was searched. PBEsol relaxed the atoms to 0.005 eV/Å without strain, and to 0.01 at each strain of the series. r²SCAN and RPBE each moved the atoms again, without strain. Each method has its own lattice and elastic constants, and its cutoff's middle is 390 eV in PBEsol, 450 eV in r²SCAN and 390 eV in RPBE. Each relaxed cell was searched for lower electronic states of that symmetry. A strained one starts from the unstrained structure and magnetic order, so another form may come lower under strain. Dipoles come from the stress less the perfect supercell's, averaged over the defect's own symmetry.", "known_error": "On about 4×4×4 k-points the main method (PBEsol, or RPBE in Fe, Co and Ni) missed 63 measured volumes of solutes and vacancies in elemental metals by just over 25% of their mean size on average, with every clear sign right, which narrowly fails a mark that was set beforehand. It was worst in iron and for both vacancies that were checked, whose contractions came out about twice the measured ones. No compound was checked. The series' departures from straight lines depend on the k-mesh, and are unsure.", "definitions": "Strain and stress are positive in tension. The conventional cell's a lies along x and its b in the plane of x and y, and tensors are listed as xx, yy, zz, yz, xz and xy. The elastic dipole is minus the formation energy's slope in the strain, with the atoms' chemical potentials fixed. The relaxation volume is that energy's slope in the pressure, where 1 Å³ is 6.24 meV/GPa. It's the crystal's change of volume at a fixed number of sites. An atom's listed neighbours are only its nearest, and may leave out bonds that are over about a tenth longer. Under biaxial strain the crystal is a film on the named plane with a free face, and under uniaxial stress a bar along the named direction with free sides, both by linear elasticity.", "notes": ["In this host even 6×6×6 k-points leave a solute's relaxation volume somewhat uncertain. "], "host_crystal": {"space_group": "Fm-3m", "a_b_c_Å": {"PBEsol": [4.054, 4.054, 4.054], "r²SCAN": [4.105, 4.105, 4.105], "RPBE": [4.211, 4.211, 4.211]}, "volume_per_atom_Å3": {"PBEsol": 16.65, "r²SCAN": 17.29, "RPBE": 18.67}, "bulk_modulus_GPa": {"PBEsol": 119, "r²SCAN": 103, "RPBE": 74}, "elastic_constants_in_PBEsol_GPa": {"C11": 144, "C12": 106, "C44": 53}}, "structure_in_PBEsol": {"point_group_within_0.04_Å": "m-3m", "in_words": "One Nb has 12 Ag at 2.86 Å, and lies on a site of Ag, which in the perfect crystal has 12 neighbours at a mean 2.87 Å.", "nearest_atoms_Å": ["Nb 0.00 0.00 0.00", "Ag 0.00 -2.02 2.02", "Ag -2.02 2.02 0.00", "Ag -2.02 0.00 2.02", "Ag 0.00 2.02 2.02", "Ag 2.02 -2.02 0.00", "Ag -2.02 0.00 -2.02", "Ag 0.00 2.02 -2.02", "Ag 2.02 2.02 0.00", "Ag 2.02 0.00 -2.02", "Ag -2.02 -2.02 0.00", "Ag 2.02 0.00 2.02", "Ag 0.00 -2.02 -2.02"]}, "change_in_the_cell's_moment_μB": {"PBEsol": 0.0, "r²SCAN": 2.5, "RPBE": 2.4}, "guest's_moment_μB": {"PBEsol": 0.0, "r²SCAN": 1.7, "RPBE": 1.6}, "Bader_charges_and_volumes_in_PBEsol": "Nb +1.10 e and 15.2 Å³", "elastic_dipole_eV": {"PBEsol": [1.1, 1.1, 1.1, 0.0, 0.0, 0.0], "r²SCAN": [1.4, 1.4, 1.4, 0.0, 0.0, 0.0], "RPBE": [0.2, 0.2, 0.2, 0.0, 0.0, 0.0]}, "relaxation_volume_Å3": {"PBEsol": 1.4, "r²SCAN": 2.2, "RPBE": 0.4}, "slopes_of_the_formation_energy": {"meV_per_%_of_biaxial_strain": {"(1 1 1)": {"PBEsol": -12, "r²SCAN": -15, "RPBE": -2}}, "meV_per_%_of_strain_under_uniaxial_stress": {"[1 0 0]": {"PBEsol": -2, "r²SCAN": -2, "RPBE": 0}}}, "agreement_of_the_methods": "Each of the defect's volumes and slopes has 3 methods. Of the 2 that aren't close to zero, they agree on every sign, and their range is a median 86% of the largest size.", "series_in_PBEsol": {"hydrostatic_pressure": {"volume_change_%": [-1.5, 0.0, 1.5], "pressure_GPa": [1.87, 0.0, -1.7], "defect": {"change_in_formation_energy_meV": [17, 0, -14], "mean_distance_from_Nb_to_its_12_nearest_Ag_Å": [2.849, 2.862, 2.877]}}, "biaxial_strain_on_(1 1 1)": {"strain_%": [-2.0, -1.0, 0.0, 1.0, 2.0], "stress_GPa": [-4.72, -2.18, 0.0, 1.84, 3.35], "volume_change_per_unit_strain": 1.12, "defect": {"change_in_formation_energy_meV": [30, 16, 0, -6, -5], "mean_distance_from_Nb_to_its_12_nearest_Ag_Å": [2.844, 2.853, 2.862, 2.872, 2.882]}}, "uniaxial_stress_along_[1 0 0]": {"strain_%": [-1.0, 0.0, 1.0], "stress_GPa": [-0.51, 0.0, 0.56], "volume_change_per_unit_strain": 0.15, "defect": {"change_in_formation_energy_meV": [0, 0, -4], "mean_distance_from_Nb_to_its_12_nearest_Ag_Å": [2.861, 2.862, 2.864]}}}, "run_times": ["PBEsol relaxation, in the DFT code (108 atoms): 110 s on 16 vCPUs (Intel Xeon).", "PBEsol relaxation and search for lower states of the perfect supercell, in the DFT code (108 atoms): 148 s on 16 vCPUs (AMD EPYC).", "PBEsol relaxation and search for lower states, in the DFT code (108 atoms): 908 s on 16 vCPUs (Intel Xeon).", "PBEsol relaxations and searches for lower states under strain of the perfect supercell, in the DFT code, 2 runs (108 atoms): 435 to 941 s each on 16 vCPUs (AMD EPYC).", "PBEsol relaxations and searches for lower states under strain, in the DFT code, 2 runs (108 atoms): 1,237 to 5,248 s each on 16 vCPUs (Intel Xeon).", "PBEsol relaxations and searches for lower states under strain of the perfect supercell, in the DFT code, in which at least one calculation stopped for want of memory (108 atoms): 2,046 s on 16 vCPUs (AMD EPYC).", "PBEsol relaxations and searches for lower states under strain of the perfect supercell, in the DFT code (108 atoms): 1,536 s on 32 vCPUs (Intel Xeon).", "PBEsol relaxations and searches for lower states under strain, in the DFT code, in which at least one calculation stopped for want of memory (108 atoms): 913 s on 16 vCPUs (AMD EPYC).", "PBEsol relaxations and searches for lower states under strain, in the DFT code (108 atoms): 3,604 s on 32 vCPUs (Intel Xeon).", "r²SCAN relaxation and search for lower states of the perfect supercell, in the DFT code (108 atoms): 431 s on 16 vCPUs (AMD EPYC).", "r²SCAN relaxation and search for lower states, in the DFT code (108 atoms): 846 s on 16 vCPUs (AMD EPYC).", "RPBE relaxation and search for lower states of the perfect supercell, in the DFT code (108 atoms): 187 s on 16 vCPUs (AMD EPYC).", "RPBE relaxation and search for lower states, in the DFT code (108 atoms): 733 s on 16 vCPUs (AMD EPYC)."]}